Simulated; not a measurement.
{"formula": "NaScMo2O8", "space_group": "P-3m1", "property": "band gap", "method": {"name": "HSE06, without phonons or spin–orbit coupling, but for the values that name the coupling", "program": "dft"}, "structure": {"cell": {"a": 5.774, "c": 6.439}, "sites": [["Na", "1a", 0, 0, 0], ["Sc", "1b", 0, 0, 0.5], ["Mo", "2d", "1/3", "2/3", 0.2136], ["O", "2d", "1/3", "2/3", 0.9475], ["O", "6i", 0.1637, 0.8363, 0.2993]], "relaxed_in": "r²SCAN", "starting_structure": "a calculated one from the Open Quantum Materials Database"}, "values": {"band_gap_eV": 5.2, "gap_type": "direct", "valence_top_at": "Γ", "conduction_bottom_at": "Γ", "least_direct_gap_eV": 5.2, "band_gap_with_spin_orbit_eV": 5.18}, "ground_state": {"method": "r²SCAN", "program": "dft", "energy_above_hull_meV_per_atom": 10, "band_gap_eV": 4.11, "magnetic_order": "none"}, "notes_on_the_results": {"notes": ["The gap with spin–orbit coupling is HSE06's, less the 0.02 eV that the coupling takes from the gap in r²SCAN on this structure.", "The remaining notes are on the crystal's structure and ground state.", "Another structure of this formula, one built by analogy with a form of NaInMo₂O₈, in space group P-1, lies 10 meV per atom below the crystal."], "on_the_method": {"known_error": "In our tests on 35 oxides of early transition metals to which it gave over 4 eV, HSE06's gap was always wider than the measured one, mostly an edge of absorption, by 1.0 eV on average."}}, "run_times": {"this_property": ["HSE06 single point with band energies (12 atoms, 36 k-points, bands at 3 k-points): 13 s on 16 vCPUs (Intel Xeon).", "r²SCAN+SOC single point with band energies (12 atoms, 4×4×4 k-mesh, with a search for the band edges over many further k-points): 5 s on 16 vCPUs (Intel Xeon).", "Together these used 4.8 vCPU-minutes.", "Of these, the runs added for a study of the band edges with spin–orbit coupling (methods run: r²SCAN+SOC) used 80 vCPU-seconds.", "A calculation may also rest on runs that weren't added for it."]}}